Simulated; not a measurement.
{"formula": "Cu2MnIn", "space_group": "Fm-3m", "property": "surface energy and work function", "of": {"face": "(1 0 0)", "termination": "half a plane of Cu, with MnIn at 1.54 Å beneath it as cut"}, "method": {"name": "r²SCAN on a slab", "program": "dft", "known_error": "In our r²SCAN tests on four faces of Fe and Ni, work functions were 0.25 to 1.0 eV too low, and Fe's mean surface energy matched measurement; other magnets' are untested."}, "notes": ["The slab was started in the crystal's magnetic order, and no other was tried at the face.", "The surface stress is rough: in our test on one face of a metal, it went from 0.8 to 1.9 N/m with the mesh and the thickness.", "The moments are sizes, for each element's outermost atoms, however deep those lie. Each is within a sphere whose radius is about 0.4 of its atom's shortest bond, so a change in that bond at the face changes the value by that alone.", "The cut leaves half of one plane on each side, and a face that ends in a whole plane can have very different values.", "The cut breaks 21.0 Cu–Cu (3.09 Å), 21.0 Cu–In (2.67 Å), 21.0 Cu–Mn (2.67 Å) and 10.5 Mn–In (3.09 Å) bonds per nm², for the two new faces together.", "The slab is bare and stoichiometric. A learned potential (PET-OMat) chose its cut and starting positions, from which r²SCAN relaxed it, with its middle held. A reconstruction may have been missed, and no other thickness was tried.", "The remaining notes are on the crystal's structure and ground state.", "r²SCAN can give a metal moments that are too large, or that the real one lacks, and can choose the wrong order."], "values": {"surface_energy_J_per_m2": 1.46, "work_function_eV": 4.42, "tensile_surface_stress_averaged_over_directions_N_per_m": 0.7, "outer_atoms_move_out_from_slab_middle_A": {"Cu": -0.33}, "moment_within_spheres_of_topmost_atoms_μB": {"Mn": 3.98}, "their_moment_within_spheres_in_the_crystal_μB": {"Mn": 3.98}}, "structure": {"cell": {"a": 6.171}, "sites": [["Cu", "8c", 0.25, 0.25, 0.25], ["Mn", "4a", 0, 0, 0], ["In", "4b", 0.5, 0.5, 0.5]], "relaxed_in": "r²SCAN", "starting_structure": "a measured one from the Crystallography Open Database", "slab": {"atoms": 32, "thickness_A": 12.3, "surface_cell": {"a": 4.36, "b": 8.73, "gamma": 90.0}}}, "ground_state": {"method": "r²SCAN", "program": "dft", "energy_above_hull_meV_per_atom": 25, "magnetic_order": "ferromagnetic"}, "notes_on_the_results": {"notes": ["Another cut of this face gives 1.51 J/m², as the mean of its two sides."]}, "run_times": {"this_property": ["The learned potential PET-OMat, first guess at the structure, which DFT may not use (4 atoms): 13 s on 4 vCPUs (AMD EPYC).", "The learned potential PET-OMat, screening and relaxations of candidate slabs, 3 runs (at most 96 atoms): from 38 s (1 face) to 2.8 min (8 faces) on 16 vCPUs (AMD EPYC), summing to 4.1 min.", "r²SCAN relaxation in a fixed cell, 6 runs (spin-polarised, cell with vacuum): from 22 s (12 atoms, 81 k-points, 4 steps) to 88 s (32 atoms, 45 k-points, 5 steps) on 16 vCPUs (AMD EPYC), summing to 5.2 min.", "r²SCAN single point, 8 runs (spin-polarised): from 19 s (12 atoms, 169 k-points, cell with vacuum) to 1.9 min (32 atoms, 91 k-points, cell with vacuum) on 16 vCPUs (AMD EPYC), summing to 8.6 min.", "r²SCAN single point, 3 runs (4 atoms, spin-polarised): from 67 s (3,211 k-points) to 2.1 min (3,510 k-points) on 4 vCPUs (AMD EPYC), summing to 4.6 min.", "Together these used 5.1 vCPU-hours.", "These runs were for 6 cuts of its faces together."]}}